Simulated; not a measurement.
{"material": "amorphous SiO₂/largely crystalline HfO₂ with an oxide layer of In, at 10.9×10¹⁴ cations/cm²", "family": "thinner and thicker dipole layers between amorphous silica and largely crystalline hafnia", "design": {"dopant": "In", "codopant": null, "share": 50, "cations": 12}, "added_cations_1e14_per_cm2": {"In": 10.88}, "method": "Learned potentials made this structure. NEP89 quenched the two films, and PET-MAD relaxed them, and then, with every mass set to 25 u, melted the middle of the stack at 5000 K, held it at 3200 K for 4.5 ps, cooled it to 1400 K in 9 ps and then to 100 K, and relaxed it. r²SCAN at 500 eV (PAW, Γ point, dipole correction) then relaxed it for up to 12 steps, towards 0.12 eV/Å. Atoms tagged 0 stayed where the potentials put them, and those tagged 2 moved as one body. The undoped stacks' and crystalline oxides' values were calculated beforehand in the DFT code, with the same PAW files. A threshold shift is the vacuum step of a blank, which is the same stack with a layer of HfO₂, less this stack's. The blank's layer has as many cations as this one. What HSE06 adds to the blank is taken from a blank with eight. No cell was tested for whether bonds still join the silica to the hafnia.", "check_against_measurements": "At this dose the method failed its check. With La, Al and Y, mean shifts from the blank were 0.37 V off, where predicting no shift gives 0.29, though the three came out in the measured order. From the stack with no layer, which wasn't the check's zero, they were 0.20 V off. The measured values were interpolated or scaled from other doses, and the other elements and quantities are unchecked at this one. No measured shift was compared for In.", "limits": "There is no silicon channel, gate metal or fixed charge, and the layer was put at the interface by hand. The potentials have no explicit long-range electrostatics. PET-MAD's energies favour large dipoles more than r²SCAN's do, so it probably exaggerates differences between layers. The slab's free faces can set its gap. The melt's height is fixed by an assumed volume for each oxide, which the added thickness mostly repeats.", "note": "This is one small glass. Its step scatters from glass to glass by 0.6 to 1.2 V, depending on the layer, so only the mean of many is a prediction. A state's shares are as the DFT code divides it among the atoms, and another division would give other shares.", "zero_of_the_shifts": "The blank only adds HfO₂ to HfO₂, which should shift nothing, yet its vacuum step lies 0.41 ± 0.05 V from that of the stack with no layer, for an unknown cause. So the zero of these shifts is unsure by about that much, and those from the blank were mostly more negative than the measured ones. This layer's mean shift is negative from the blank and positive from the stack with no layer, so the calculation doesn't show which way it moves a threshold.", "threshold_shift_of_all_cells_V": {"mean": -0.212, "standard_error": 0.07, "cells": 126, "mean_from_the_stack_with_no_layer": 0.197}, "r2SCAN": {"vacuum_step_hafnia_less_silica_eV": -2.906, "slab_gap_eV": 1.829, "highest_filled_state_shares": {"Si": 0.01, "O": 0.96, "Hf": 0.0, "In": 0.03}, "lowest_empty_state_shares": {"Si": 0.02, "O": 0.54, "Hf": 0.03, "In": 0.41}, "threshold_shift_V": 1.186, "largest_force_left_eV_per_angstrom": 0.087, "dopants": {"In": {"effective_coordination_number": 4.69, "oxygen_bond_angstrom": 2.14, "share_of_its_oxygens_on_Si": 0.53, "share_of_its_oxygens_on_Hf": 0.35}}, "Si_O_Si_bridges": 39, "oxygens_on_one_Si": 18, "O_O_bonds": 0}, "structure_from_the_learned_potentials": {"cell_angstrom": [10.5, 10.5, 31.0], "elements": "Si O O Si Si O O O O Si O O O Si O Si O Si O O O O Si O Si Si Si Si O O Si O O O Si Si Si Si O O O O Si O O O Si O O O O O O O O Si O O O O O O O O O Si O Si O Si O Si O O O Hf O O Hf O Hf Hf Hf O O Hf Hf O Hf O O O Hf O Hf O O O O O Hf Hf O O Hf O Hf O O O O O O Hf Hf O O Hf O O O O O Hf O Hf O O O Hf O Hf O O O Hf Hf O O Hf O O O O O O In O O O O O O O In In O O In O In O In In O In In O In O O In O In", "tags": "011110101110101011011100011100110011010010000101001111111101111000100001212211212121211222211211112122212211112111122122121122222212211212112121111111111111111111111111111111", "positions_angstrom": [[6.169, 8.598, 8.795], [0.435, 0.064, 12.116], [9.858, 3.165, 10.03], [9.668, 10.078, 11.277], [1.132, 7.23, 15.722], [3.147, 6.063, 7.036], [2.026, 4.548, 11.237], [7.966, 6.501, 6.292], [5.537, 8.092, 10.201], [7.709, 10.454, 13.583], [5.777, 7.103, 16.447], [3.481, 0.656, 8.455], [7.707, 9.278, 14.772], [1.668, 5.991, 7.726], [6.226, 8.482, 12.754], [1.436, 3.488, 6.426], [1.371, 3.057, 13.566], [2.601, 6.872, 13.29], [7.749, 8.847, 8.986], [1.008, 5.632, 16.047], [4.966, 1.327, 10.471], [2.085, 7.063, 11.752], [9.06, 3.06, 6.772], [9.16, 4.525, 7.417], [2.323, 1.757, 8.643], [9.358, 4.31, 11.087], [6.367, 4.55, 11.511], [1.432, 5.994, 10.707], [2.502, 4.258, 5.413], [5.231, 5.897, 5.636], [8.766, 7.835, 9.753], [9.408, 3.83, 12.622], [0.892, 1.212, 9.165], [1.892, 6.64, 9.206], [6.366, 7.515, 11.498], [5.745, 0.129, 17.071], [6.396, 6.218, 6.779], [2.378, 3.932, 12.715], [6.425, 4.864, 7.717], [9.197, 1.808, 7.806], [1.276, 7.398, 14.151], [5.918, 7.503, 7.635], [6.14, 3.351, 7.14], [2.119, 2.193, 7.091], [5.834, 2.175, 8.209], [3.01, 2.849, 9.622], [3.899, 4.96, 6.063], [2.85, 5.259, 13.538], [10.445, 3.09, 5.832], [4.702, 3.563, 6.391], [6.373, 3.617, 12.819], [3.598, 2.792, 12.267], [10.325, 5.648, 10.818], [2.154, 0.23, 18.039], [5.847, 6.036, 11.911], [4.206, 2.759, 10.712], [5.211, 3.982, 10.505], [9.091, 0.66, 10.196], [7.493, 2.953, 6.257], [4.494, 3.011, 15.186], [7.899, 7.266, 10.996], [9.967, 8.71, 10.413], [3.778, 7.73, 13.911], [9.209, 6.753, 8.623], [0.376, 6.528, 6.805], [5.028, 0.92, 8.874], [8.381, 9.868, 12.247], [9.854, 1.72, 9.288], [5.696, 10.062, 8.374], [9.309, 6.097, 7.175], [1.32, 4.409, 7.786], [1.854, 4.954, 17.227], [7.369, 10.078, 23.769], [9.998, 6.048, 20.507], [2.116, 2.342, 25.534], [5.62, 3.714, 24.059], [10.27, 7.882, 16.309], [2.392, 7.972, 16.581], [3.871, 6.297, 25.162], [2.184, 8.704, 21.875], [2.119, 3.712, 24.061], [5.686, 9.905, 20.175], [9.119, 8.964, 24.062], [0.537, 3.438, 19.978], [5.622, 5.152, 25.585], [7.411, 1.946, 21.474], [0.492, 7.398, 21.519], [7.368, 7.552, 23.578], [0.371, 6.299, 25.162], [0.366, 7.551, 23.577], [9.119, 7.593, 25.535], [5.506, 8.648, 21.851], [2.141, 10.033, 19.985], [5.621, 10.402, 25.585], [2.237, 4.586, 20.232], [9.118, 9.201, 18.245], [2.13, 6.122, 21.53], [9.096, 3.427, 21.784], [2.116, 7.592, 25.537], [8.764, 5.641, 18.042], [2.118, 8.963, 24.063], [7.371, 6.298, 25.161], [3.864, 7.551, 23.578], [3.95, 0.474, 20.052], [0.37, 1.049, 25.159], [0.369, 10.076, 23.771], [0.323, 2.028, 21.459], [3.844, 3.332, 19.927], [2.052, 0.92, 21.541], [7.471, 5.581, 20.397], [0.366, 2.3, 23.575], [1.309, 5.656, 18.603], [4.022, 5.897, 19.716], [9.083, 4.337, 19.737], [7.218, 7.215, 21.516], [9.119, 10.402, 25.585], [3.863, 2.3, 23.576], [5.66, 4.609, 20.235], [0.371, 4.828, 23.772], [2.12, 10.401, 25.586], [2.165, 3.431, 21.951], [5.617, 2.344, 25.531], [7.308, 8.486, 20.06], [3.832, 7.3, 21.385], [2.122, 5.15, 25.587], [3.87, 1.05, 25.16], [9.117, 2.344, 25.531], [3.87, 4.827, 23.772], [5.617, 7.593, 25.533], [9.12, 3.714, 24.059], [7.275, 3.154, 19.833], [7.37, 1.05, 25.158], [3.869, 10.076, 23.772], [9.135, 0.821, 21.718], [5.688, 0.881, 21.728], [5.619, 8.964, 24.061], [3.9, 1.953, 21.474], [7.365, 2.303, 23.575], [5.62, 3.406, 21.894], [9.034, 9.829, 20.156], [9.121, 5.152, 25.585], [9.156, 8.478, 21.858], [7.37, 4.829, 23.769], [3.656, 8.434, 19.66], [5.531, 9.46, 18.162], [6.321, 0.759, 13.512], [0.548, 1.703, 17.835], [9.301, 2.801, 18.217], [0.228, 0.659, 19.774], [7.787, 4.588, 10.718], [1.932, 3.32, 17.388], [5.296, 1.587, 17.706], [0.551, 8.522, 19.839], [5.889, 4.353, 18.072], [2.517, 10.068, 16.11], [7.322, 2.501, 17.632], [0.314, 0.503, 16.008], [7.602, 3.749, 15.863], [10.052, 7.24, 18.356], [8.821, 1.136, 14.125], [7.98, 3.082, 13.897], [3.429, 5.341, 17.08], [7.089, 5.532, 16.773], [0.624, 1.175, 13.791], [2.614, 0.487, 14.316], [5.59, 8.311, 14.652], [4.222, 3.322, 17.109], [4.832, 10.115, 15.787], [9.058, 9.798, 16.261], [5.478, 6.127, 21.724], [7.398, 0.52, 19.876], [4.115, 7.236, 17.858], [7.324, 0.531, 16.786], [4.45, 1.476, 13.935]]}, "structure_after_r2SCAN": {"cell_angstrom": [10.5, 10.5, 31.0], "elements": "Si O O Si Si O O O O Si O O O Si O Si O Si O O O O Si O Si Si Si Si O O Si O O O Si Si Si Si O O O O Si O O O Si O O O O O O O O Si O O O O O O O O O Si O Si O Si O Si O O O Hf O O Hf O Hf Hf Hf O O Hf Hf O Hf O O O Hf O Hf O O O O O Hf Hf O O Hf O Hf O O O O O O Hf Hf O O Hf O O O O O Hf O Hf O O O Hf O Hf O O O Hf Hf O O Hf O O O O O O In O O O O O O O In In O O In O In O In In O In In O In O O In O In", "tags": "011110101110101011011100011100110011010010000101001111111101111000100001212211212121211222211211112122212211112111122122121122222212211212112121111111111111111111111111111111", "positions_angstrom": [[6.169, 8.598, 8.795], [0.587, 0.08, 12.001], [9.865, 3.181, 9.986], [9.802, 10.06, 11.206], [1.246, 7.185, 15.591], [3.147, 6.063, 7.036], [2.044, 4.566, 11.222], [7.966, 6.501, 6.292], [5.556, 8.061, 10.194], [7.88, 10.361, 13.515], [5.924, 6.98, 16.281], [3.481, 0.656, 8.455], [7.807, 9.184, 14.685], [1.668, 5.991, 7.726], [6.289, 8.604, 12.668], [1.436, 3.488, 6.426], [1.468, 3.124, 13.6], [2.7, 6.915, 13.195], [7.749, 8.847, 8.986], [1.153, 5.578, 15.879], [4.979, 1.385, 10.467], [2.151, 7.085, 11.678], [9.06, 3.06, 6.772], [9.16, 4.525, 7.417], [2.323, 1.757, 8.643], [9.376, 4.292, 11.07], [6.376, 4.582, 11.491], [1.44, 6.005, 10.685], [2.502, 4.258, 5.413], [5.231, 5.897, 5.636], [8.797, 7.856, 9.721], [9.416, 3.707, 12.574], [0.892, 1.212, 9.165], [1.892, 6.64, 9.206], [6.433, 7.546, 11.474], [5.917, 0.031, 16.93], [6.396, 6.218, 6.779], [2.441, 3.985, 12.69], [6.425, 4.864, 7.717], [9.197, 1.808, 7.806], [1.36, 7.427, 14.033], [5.918, 7.503, 7.635], [6.14, 3.351, 7.14], [2.119, 2.193, 7.091], [5.834, 2.175, 8.209], [3.013, 2.877, 9.592], [3.899, 4.96, 6.063], [2.973, 5.312, 13.478], [10.445, 3.09, 5.832], [4.702, 3.563, 6.391], [6.339, 3.568, 12.74], [3.645, 2.856, 12.215], [10.34, 5.644, 10.852], [2.381, 0.157, 17.846], [5.941, 6.077, 11.979], [4.229, 2.835, 10.649], [5.203, 4.09, 10.457], [9.112, 0.664, 10.22], [7.493, 2.953, 6.257], [4.846, 2.907, 15.172], [7.962, 7.29, 10.989], [10.05, 8.711, 10.312], [3.853, 7.802, 13.832], [9.209, 6.753, 8.623], [0.376, 6.528, 6.805], [5.028, 0.92, 8.874], [8.572, 9.756, 12.216], [9.854, 1.72, 9.288], [5.696, 10.062, 8.374], [9.309, 6.097, 7.175], [1.32, 4.409, 7.786], [2.009, 4.872, 17.033], [7.57, 9.872, 23.557], [10.167, 5.909, 20.32], [2.316, 2.137, 25.323], [5.82, 3.508, 23.847], [10.364, 7.8, 16.155], [2.497, 7.919, 16.452], [4.072, 6.092, 24.95], [2.382, 8.534, 21.676], [2.32, 3.507, 23.85], [5.918, 9.765, 19.988], [9.319, 8.758, 23.85], [0.726, 3.296, 19.78], [5.822, 4.946, 25.374], [7.608, 1.804, 21.258], [0.691, 7.24, 21.308], [7.568, 7.346, 23.366], [0.572, 6.093, 24.95], [0.567, 7.345, 23.366], [9.32, 7.388, 25.323], [5.702, 8.48, 21.638], [2.335, 9.888, 19.743], [5.821, 10.196, 25.373], [2.425, 4.436, 20.02], [9.292, 9.14, 18.066], [2.312, 5.956, 21.333], [9.289, 3.266, 21.581], [2.317, 7.386, 25.325], [8.906, 5.526, 17.86], [2.319, 8.757, 23.851], [7.571, 6.093, 24.949], [4.064, 7.345, 23.367], [4.155, 0.281, 19.885], [0.57, 0.844, 24.948], [0.57, 9.871, 23.56], [0.519, 1.874, 21.244], [4.021, 3.153, 19.676], [2.239, 0.755, 21.318], [7.667, 5.412, 20.224], [0.566, 2.095, 23.364], [1.465, 5.541, 18.43], [4.188, 5.728, 19.54], [9.274, 4.204, 19.505], [7.421, 7.056, 21.306], [9.32, 10.196, 25.373], [4.063, 2.095, 23.364], [5.854, 4.472, 20.034], [0.571, 4.622, 23.56], [2.32, 10.195, 25.374], [2.379, 3.258, 21.733], [5.817, 2.138, 25.319], [7.527, 8.332, 19.859], [4.013, 7.14, 21.17], [2.322, 4.945, 25.375], [4.07, 0.844, 24.948], [9.317, 2.138, 25.319], [4.07, 4.621, 23.56], [5.817, 7.388, 25.321], [9.32, 3.509, 23.848], [7.468, 3.013, 19.614], [7.57, 0.844, 24.946], [4.069, 9.871, 23.56], [9.337, 0.672, 21.531], [5.895, 0.726, 21.534], [5.819, 8.759, 23.849], [4.094, 1.784, 21.252], [7.565, 2.097, 23.363], [5.805, 3.238, 21.679], [9.245, 9.698, 19.978], [9.321, 4.946, 25.373], [9.357, 8.323, 21.672], [7.571, 4.624, 23.558], [3.782, 8.253, 19.432], [5.74, 9.329, 17.998], [6.608, 0.882, 13.443], [0.742, 1.603, 17.644], [9.487, 2.68, 18.017], [0.414, 0.532, 19.563], [7.805, 4.608, 10.726], [2.088, 3.239, 17.209], [5.478, 1.457, 17.628], [0.728, 8.385, 19.637], [6.051, 4.269, 17.912], [2.724, 9.998, 15.873], [7.493, 2.407, 17.42], [0.536, 0.406, 15.848], [7.798, 3.64, 15.698], [10.159, 7.144, 18.167], [9.032, 0.986, 14.101], [7.954, 2.851, 13.743], [3.584, 5.241, 16.898], [7.225, 5.404, 16.568], [0.786, 1.199, 13.672], [2.82, 0.564, 14.154], [5.719, 8.234, 14.554], [4.356, 3.181, 17.059], [4.993, 10.026, 15.658], [9.243, 9.757, 16.079], [5.672, 5.978, 21.508], [7.608, 0.384, 19.692], [4.251, 7.115, 17.645], [7.491, 0.439, 16.637], [4.643, 1.557, 13.731]]}, "run_times": ["melt and quench of 2 cells with the learned potential PET-MAD, 64 runs (174 atoms): 3,226 to 5,689 s each on 4 vCPUs (AMD EPYC, Intel Xeon).", "r²SCAN relaxation, 127 runs (174 atoms): 132 to 1,174 s each on 16 vCPUs (AMD EPYC, Intel Xeon).", "HSE06 single point, 4 runs (174 atoms): 539 to 1,012 s each on 16 vCPUs (AMD EPYC, Intel Xeon)."]}